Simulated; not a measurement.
{"formula": "Mg2GeS4", "space_group": "Pnma", "property": "point defect", "of": {"defect": "Ge on Mg's site", "site": ["Mg", "4a", 0, 0, 0]}, "method": {"name": "r²SCAN supercell at one k-point, searched from several starting structures in PBEsol, corrected for its size, and set against HSE06's band edges", "program": "VASP 6.6.1, with our DFT code for the band edges and the permittivity, and pydefect 0.10.1 for the correction", "known_error": "This sort of defect wasn't checked systematically, but donors' levels deeper than 0.1 eV were 0.4 eV from measured ones on average, and anion vacancies' 0.6 eV; formation energies were 0.5 eV off for Schottky and Frenkel pairs, nearly all in halides, and a like calculation of neutral oxygen vacancies was 0.8 eV off."}, "notes": ["Charges from +2 to 0 were calculated, in a supercell of 56 atoms whose images lie 9.6 Å apart. There, at one mean-value k-point, away from Γ, VASP relaxed twelve defect structures with PBEsol, and then, with r²SCAN, the best at each charge that the defect held. A relaxation stops, often at its first step in the second functional, once it is predicted to gain under 4 meV more in the first or 8 meV in the second, and that gain is counted. One that runs out of steps may have up to 50 meV left. The size correction (after Kumagai and Oba) uses a static permittivity of 8.8 to 10.0 by axis. Of two sites it is on the one that is lowest at a charge of +2, by 0.25 eV in PBEsol. Its other charges were started only there, and on another site its levels may differ.", "The remaining notes are on the crystal's structure and ground state.", "The gap in r²SCAN is typically 20 to 30% too narrow, by our tests."], "caution": "Some of these results are doubtful; see the notes after them.", "values": {"host_band_gap_eV": 3.5, "stable_charges": [2, 1, 0], "further_charges_may_be_stable": true, "transition_levels": [{"charges": "+2/+1", "above_valence_band_eV": 1.0, "below_conduction_band_eV": 2.5}, {"charges": "+1/0", "above_valence_band_eV": 1.37, "below_conduction_band_eV": 2.13}], "formation_energy_with_fermi_level_at_valence_band_top_eV": {"+2": -1.76, "+1": -0.76, "0": 0.61}, "formation_energy_with_fermi_level_in_mid_gap_eV": 0.61, "growth_for_these_energies": {"favours_the_defect": "most", "chemical_potentials_from_elements_at_0_K_eV": {"Ge": 0.0, "Mg": -2.88}, "in_equilibrium_with": ["elemental Ge", "solid GeS₂ from the Materials Project"]}, "opposite_growth": {"chemical_potentials_from_elements_at_0_K_eV": {"Ge": -1.47, "Mg": -3.35}, "in_equilibrium_with": ["elemental S", "solid MgS from the Materials Project"], "adds_to_formation_energy_eV": 1.0}, "unpaired_electrons": {"+2": 0, "+1": 1, "0": 0}, "capture_of_a_carrier": {"charge_before": 1, "captures": "electron", "zero_phonon_line_eV": 2.13, "relaxation_energy_eV": 0.5, "mean_phonon_energy_meV": 35, "huang_rhys_factor": 14.1, "classical_barrier_to_nonradiative_capture_eV": 1.33, "emission_peak_if_radiative_eV": 1.63, "emission_width_at_300_K_eV": 0.41}}, "structure": {"cell": {"a": 12.83, "b": 7.463, "c": 6.024}, "sites": [["Mg", "4a", 0, 0, 0], ["Mg", "4c", 0.2307, 0.25, 0.4957], ["Ge", "4c", 0.4107, 0.25, 0.913], ["S", "4c", 0.0685, 0.25, 0.744], ["S", "4c", 0.4075, 0.25, 0.2763], ["S", "8d", 0.167, 0.5179, 0.2492]], "relaxed_in": "r²SCAN", "starting_structure": "a calculated one from the Materials Project"}, "ground_state": {"method": "r²SCAN", "program": "our DFT code", "energy_above_hull_meV_per_atom": 0, "magnetic_order": "none"}, "notes_on_the_results": {"notes": ["Aligned by the mean electrostatic potential, HSE06's valence-band top lies 0.46 eV below r²SCAN's, and its conduction-band bottom 0.24 eV above r²SCAN's, whose gap is 2.80 eV with the supercell's settings. Unless it is said below, a deep level stays put while those edges move, so its depth changes by that edge's shift.", "At a charge of +2, it has 6 S at 2.45 to 2.49 Å, where Mg had 6 S at 2.58 to 2.62 Å. At a charge of +1, with one unpaired electron and 31% of the atoms' spin on one Ge, it has 6 S at 2.57 Å, where Mg had 6 S at 2.58 to 2.62 Å. At a charge of 0, it has 6 S at 2.65 to 2.70 Å, where Mg had 6 S at 2.58 to 2.62 Å.", "At a charge of +1 the defect can capture an electron from the conduction-band bottom, which frees 2.13 eV. The atoms then move, by 1.9 amu^½ Å in mass-weighted distance, and give 0.50 eV to phonons, so the emission peaks at 1.63 eV. Of that relaxation, 0.17 eV is the correction for the cell's size, mostly for the ions' polarisation beyond it. The motion and its forces are only those within the cell. By the forces that set off that motion, the phonons' mean energy is 35 meV, and so the Huang–Rhys factor is 14. That makes the band 0.31 eV wide at half its height in the cold, and 0.41 eV at 300 K. The two states' parabolas cross 1.3 eV up, which is the classical barrier to capture without light. Any error in HSE06's gap passes into these energies. Stiff modes rule the phonons' mean energy, so the Huang–Rhys factor is a lower bound. The electron is taken from its band's edge, though by this method it first traps itself in this crystal, by perhaps 0.16 eV, which would lower the zero-phonon line by as much. In our tests in GaN, this method's emission peaks were 0.15 to 0.9 eV too low.", "No run was made at a negative charge, since the search stops where PBEsol shows no level of the defect's own for more electrons, so such a state isn't ruled out.", "With the Fermi level less than 0.88 eV above the valence-band top its energy is below zero, so it would form until it had pushed the Fermi level back.", "Only the nearest neighbours are listed, so longer bonds may be left out. HSE06 often makes so wide a gap too narrow, by a few tenths of an eV or, in the widest, by over 2 eV, so levels may lie further from one edge or both than is given, and one just inside the true gap may be missed. The edges' error also passes into the formation energies of charged states, and of those with a shallow or localised carrier."]}, "run_times": {"this_property": ["Our DFT code, r²SCAN single point (28 atoms, 18 k-points): 12 s on 4 vCPUs (AMD EPYC).", "Our DFT code, HSE06 single point with band energies (28 atoms, 18 k-points, bands at 1 k-point): 98 s on 32 vCPUs (AMD EPYC).", "Our DFT code, r²SCAN single point with band energies (28 atoms, 32 k-points, bands at 4 k-points): 22 s on 4 vCPUs (AMD EPYC).", "Our DFT code, r²SCAN DFPT Γ-point phonons, permittivity and Born charges with their ground state (28 atoms, 36 k-points, further k-points of its own for the field's response): 2.9 min on 16 vCPUs (AMD EPYC).", "pydefect, finite-size charge corrections, 10 runs: 2 s each on 4 vCPUs (AMD EPYC), summing to 20 s.", "Its runs, timed or not, include those on the perfect crystal, and any on an element, but not those behind its hull of competing phases."]}}